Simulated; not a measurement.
{"formula": "IrAl4Ge", "space_group": "I4_1/amd", "property": "orbital make-up of the electronic states", "method": {"name": "r²SCAN, with Löwdin's projections of the states", "program": "our DFT code", "known_error": "In our tests on 61 crystals, our DFT code and VASP agreed within 0.05 eV on a centre and 1 point on a share nine times in ten, but another choice of orbitals often changes a share by 10 to 60% of itself, and typically moves a centre by 0.1 eV, or by 0.3 for an early metal's d and 0.7 for a metal's p."}, "notes": ["Our DFT code projects the states on free atoms' orbitals, made orthogonal by Löwdin's method, and our own script averages over energy, so counts and shares are approximate.", "A shell's centre is the mean energy of the middle 80% of its filled states, over all its element's atoms, and its marks are the means around their 10% and 90% points. Its count includes its share of the bonds, so a formally empty shell has one too.", "Energies are from the Fermi level, and states are counted down to −12 eV, or −17 for Al 3p, Ge 4s and Ge 4p. A shell may have gaps between its marks, so its centre is a mean and needn't be a level. Weight in a distant band can pull a mark far out, and the centre too.", "Densities of states are of both spins, and are converged to about 5%, except beside narrow peaks and in dips. Those at the Fermi level are averaged over about 0.1 eV, so beside a steep edge they take in its tail.", "The rest of the states lies in shells that aren't named, such as most elements' outer s, or in no orbital, as between the atoms. Most metals' empty p shells aren't projected on, so their neighbours' counts and shares take in part of that weight.", "These states are calculated without spin–orbit coupling, which would split Ir 5d."], "values": {"filled_shells": {"Ir 5d": {"electrons_per_atom": 8.3, "centre_eV": -3.47, "lower_mark_eV": -5.3, "upper_mark_eV": -1.8}, "Al 3p": {"electrons_per_atom": 1.9, "centre_eV": -4.1, "lower_mark_eV": -9.2, "upper_mark_eV": -0.8}, "Ge 4s": {"electrons_per_atom": 1.3, "centre_eV": -8.97, "lower_mark_eV": -11.3, "upper_mark_eV": -3.3}, "Ge 4p": {"electrons_per_atom": 3.2, "centre_eV": -3.7, "lower_mark_eV": -7.0, "upper_mark_eV": -1.0}}, "states_at_the_fermi_level_per_eV_per_atom": 0.29, "mean_states_per_eV_per_atom_in_ranges_from_the_fermi_level": {"−1.5 to 0 eV": 0.32, "−0.3 to 0 eV": 0.29, "0 to 0.3 eV": 0.25, "0 to 1.5 eV": 0.18}, "shares_at_the_fermi_level_percent": {"Al 3p": 55, "Ge 4p": 15, "Ir 5d": 11, "Ge 4s": 2, "the rest": 18}, "states_at_the_fermi_level_per_eV_per_atom_of_its_element": {"Ir 5d": 0.18, "Al 3p": 0.24, "Ge 4s": 0.028, "Ge 4p": 0.26}}, "structure": {"origin_choice": 2, "cell": {"a": 5.985, "c": 11.818}, "sites": [["Ir", "4a", 0, 0.75, 0.125], ["Al", "16f", 0.227, 0, 0], ["Ge", "4b", 0, 0.25, 0.375]], "relaxed_in": "r²SCAN", "starting_structure": "a calculated one from the Alexandria database"}, "ground_state": {"method": "r²SCAN", "program": "our DFT code", "energy_above_hull_meV_per_atom": 0, "magnetic_order": "none"}, "notes_on_the_results": {"notes": ["Within 1.5 eV of the Fermi level the density of states, per eV and atom and averaged over about 0.1 eV, is highest (0.47) at the lower end of that range. Within 1.5 eV of the Fermi level it is lowest (0.067) at +0.90 eV."]}, "run_times": {"this_property": ["Our DFT code, r²SCAN single point with density of states (12 atoms, 7×7×7 k-mesh, 12×12×12 k-mesh for the density of states): 15 s on 16 vCPUs (AMD EPYC)."]}}